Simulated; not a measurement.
{"formula": "Ca2Mo2Si2C", "space_group": "C2/m", "property": "Bader charges", "method": {"name": "r²SCAN, with Bader's analysis of the density", "program": "our DFT code", "known_error": "In our tests on over 100 crystals, our DFT code's and VASP's mean charges of an element differed by 0.01 e in the median, and by about 0.3 e at most, in perchlorates, where our DFT code's match a calculation with all the electrons."}, "notes": ["A Bader charge is not an oxidation state: in a salt it's usually smaller, and in an alloy it also counts how the atoms share the space.", "Our own script averages the atoms' charges, and gives any maximum of the density on a bond between two like atoms of a non-metal or metalloid to those atoms.", "Electrons between the atoms, as in an electride, count as an atom's unless the density has a maximum there."], "values": {"mean_charges_e": {"Ca": 1.39, "Mo": 0.4, "Si": -1.0, "C": -1.59}, "mean_basin_volumes_Å3": {"Ca": 13.3, "Mo": 18.1, "Si": 24.1, "C": 16.7}}, "structure": {"cell": {"a": 11.096, "b": 3.937, "c": 7.299, "beta": 126.83}, "sites": [["Ca", "4i", 0.4268, 0, 0.7022], ["Mo", "4i", 0.2056, 0, 0.0787], ["Si", "4i", 0.135, 0, 0.6733], ["C", "2a", 0, 0, 0]], "relaxed_in": "r²SCAN", "starting_structure": "a calculated one from the Alexandria database"}, "ground_state": {"method": "r²SCAN", "program": "our DFT code", "energy_above_hull_meV_per_atom": 79, "magnetic_order": "none"}, "run_times": {"this_property": ["Our DFT code, r²SCAN single point with Bader charges (7 atoms, 756 k-points): 8 s on 16 vCPUs (Intel Xeon)."]}}